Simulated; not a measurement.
{"formula": "LaNiPd", "space_group": "P-6m2", "property": "relaxed structure and formation energy", "method": {"name": "r²SCAN", "program": "dft", "known_error": "On magnetic metals in our tests, it missed measured formation enthalpies by 0.08 eV per atom and volumes by 2% on average. Its competing phases and elements may have used any of our builds. Put on one zero, their energies agreed within 0.13 meV per atom in nine of ten, but about one magnetic run in fifty ended in another state."}, "notes": ["A learned potential took the relaxation's first steps, and DFT finished it. No distortion of lower symmetry was looked for, except any that an order of spins or orbitals brings, so the crystal may be unstable against one.", "The hull is built from a list of measured and predicted phases of these elements, in the same method. Most of those were relaxed by a learned potential and then loosely by DFT, which in a few left the potential's cell as it was.", "In our tests the cohesive energies of 22 transition metals missed by 0.4 eV per atom on average, and a compound carries its elements' errors in proportion.", "The states at the Fermi level are averaged over about 0.1 eV.", "The formation energy is relative to double hcp La, ferromagnetic fcc Ni and fcc Pd (ferromagnetic in r²SCAN, unlike the real metal; the moments lower that metal by about 10 meV per Pd atom).", "Our list of phases has no other structure of this formula, so none was compared."], "caution": "Some of these results are doubtful; see the notes after them.", "values": {"formation_energy_eV_per_atom": -0.511, "energy_above_hull_meV_per_atom": 99, "cohesive_energy_eV_per_atom": 4.74, "band_gap_eV": 0.0, "states_at_fermi_level_per_eV_per_atom": 0.96, "unenhanced_sommerfeld_coefficient_mJ_per_K2_per_mol_of_atoms": 2.27, "density_g_per_cm3": 8.01, "volume_Å3_per_atom": 21.02, "magnetic_order": "antiferromagnetic", "kind_of_order_is_decided_in_this_method": false, "net_moment_μB_per_formula_unit": 0.0, "dimensions_of_bonding": 3, "is_polar": false, "nearest_neighbours_Å": {"Ni–Pd": 2.46, "La–Ni": 3.17}, "neighbours": {"La": "6 Ni at 3.17 Å, 6 Pd at 3.17 Å and 2 La at 4.00 Å", "Ni": "3 Pd at 2.46 Å and 6 La at 3.17 Å", "Pd": "3 Ni at 2.46 Å and 6 La at 3.17 Å"}, "lowest_mixture_of_other_formulas": [{"formula": "LaNi5", "space_group": "P6/mmm", "share_of_atoms": 0.4, "formation_energy_eV_per_atom": -0.235, "structure_is_from": "the Materials Project"}, {"formula": "LaPd", "space_group": "Cmcm", "share_of_atoms": 0.333, "formation_energy_eV_per_atom": -0.844, "structure_is_from": "the Materials Project"}, {"formula": "La3Pd5", "space_group": "Fdd2", "share_of_atoms": 0.267, "formation_energy_eV_per_atom": -0.879, "structure_is_by_analogy": true}], "energy_above_that_mixture_meV_per_atom": 99}, "structure": {"cell": {"a": 4.266, "c": 4}, "sites": [["La", "1a", 0, 0, 0], ["Ni", "1d", "1/3", "2/3", 0.5], ["Pd", "1f", "2/3", "1/3", 0.5]], "relaxed_in": "r²SCAN", "before_relaxation": {"source": "a calculated one from the Alexandria database", "space_group": "P-6m2", "cell": {"a": 4.322, "c": 3.948}, "sites": [["La", "1a", 0, 0, 0], ["Ni", "1d", "1/3", "2/3", 0.5], ["Pd", "1f", "2/3", "1/3", 0.5]]}}, "notes_on_the_results": {"notes": ["The magnetic order is undecided, since the lowest states are too close to rank with confidence. DFT often gives a metal weak moments that the real one lacks, so this one's may not be real."]}, "run_times": {"relaxation_and_ground_state": ["The learned potential PET-OMat, first guess at the structure, which DFT may not use (3 atoms): 9 s on 4 vCPUs (AMD EPYC).", "r²SCAN single point, 11 runs: from 5 s (3 atoms, 576 k-points, light settings) to 74 s (6 atoms, 384 k-points, spin-polarised, light settings) on 4 vCPUs (Intel Xeon), summing to 4.0 min.", "r²SCAN single point, 2 runs (spin-polarised): 22 s (6 atoms, 2,304 k-points) and 33 s (12 atoms, 192 k-points, light settings) on 16 vCPUs (Intel Xeon).", "r²SCAN relaxation (3 atoms, 810 k-points, spin-polarised, 4 steps): 37 s on 4 vCPUs (Intel Xeon).", "r²SCAN relaxation, 4 runs: from 7 s (3 atoms, 4,608 k-points, 4 steps) to 41 s (3 atoms, 4,608 k-points, spin-polarised, 6 steps) on 16 vCPUs, summing to 1.7 min.", "r²SCAN single point with band energies (6 atoms, 2,304 k-points, bands at 158 k-points, spin-polarised): 41 s on 16 vCPUs (Intel Xeon).", "Together these used 72 vCPU-minutes."]}}